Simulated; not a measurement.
{"formula": "Mo2FeB2", "space_group": "P4/mbm", "property": "plasma frequency and Fermi velocity", "method": {"name": "r²SCAN", "program": "The DFT code and BoltzTraP2 26.3.1", "known_error": "In our tests on 28 metals, its plasma frequencies missed the measured ones by 13% in the median and were mostly too high, most of all in the magnets Fe and FeSn, at 1.7 and 2.6 times the measured."}, "notes": ["BoltzTraP2 interpolated the bands from 250 irreducible k-points. The sums over the Fermi surface are at 300 K, without spin–orbit coupling. The plasma frequency is Drude's, unscreened. All electrons are taken to have one mean free path λ, which isn't calculated. Correlations that make electrons heavier are left out.", "These are the figures of the magnetic order that is given, and can change much with that order.", "The remaining notes are on the crystal's structure and ground state.", "r²SCAN can give a metal moments that are too large, or that the real one lacks, and can choose the wrong order."], "caution": "The crystal's structure or ground state is in some doubt; see the notes after the results.", "values": {"plasma_frequency_eV": 3.95, "rms_fermi_velocity_1e5_m_per_s": 4.07, "resistivity_times_mean_free_path_1e-16_ohm_m2": 13.7, "lowest_plasma_frequency_eV": 3.87, "highest_plasma_frequency_eV": 3.99, "resistivity_times_mean_free_path_along_best_axis_1e-16_ohm_m2": 13.2, "resistivity_times_mean_free_path_along_worst_axis_1e-16_ohm_m2": 14.0}, "structure": {"cell": {"a": 5.797, "c": 3.13}, "sites": [["Mo", "4g", 0.1775, 0.6775, 0], ["Fe", "2b", 0, 0, 0.5], ["B", "4h", 0.3889, 0.8889, 0.5]], "relaxed_in": "r²SCAN", "starting_structure": "a calculated one from the Materials Project"}, "ground_state": {"method": "r²SCAN", "program": "dft", "energy_above_hull_meV_per_atom": 0, "magnetic_order": "antiferromagnetic"}, "notes_on_the_results": {"notes": ["The plasma frequency is 3.99 eV in the ab plane and 3.87 along c, with a root mean square of 3.95.", "The resistivity times λ is 14.0 × 10⁻¹⁶ Ω m² in the ab plane and 13.2 along c, with a harmonic mean of 13.7.", "The remaining notes are on the crystal's structure and ground state.", "Learned potentials relaxed some other structures of this formula and put them higher, and DFT didn't calculate them, so one may still be lower."]}, "run_times": {"this_property": ["r²SCAN single point with band energies, 5 runs (20 atoms, 400 k-points, spin-polarised): from 19 s (bands at 105 k-points) to 87 s (bands at 320 k-points) on 16 vCPUs, summing to 4.0 min.", "BoltzTraP2, band interpolation and Boltzmann transport, 3 runs (20 atoms): from 5 s (12 bands, 45 irreducible k-points) to 5 s (16 bands, 250 irreducible k-points) on 4 vCPUs (Intel Xeon), summing to 15 s.", "Together these used 64 vCPU-minutes."]}}